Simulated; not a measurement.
{"formula": "Zr2GaAl3", "space_group": "R-3m", "property": "orbital make-up of the electronic states", "method": {"name": "r²SCAN, with Löwdin's projections of the states", "program": "our DFT code", "known_error": "In our tests on 61 crystals, our DFT code and VASP agreed within 0.05 eV on a centre and 1 point on a share nine times in ten, but another choice of orbitals often changes a share by 10 to 60% of itself, and typically moves a centre by 0.1 eV, or by 0.3 for an early metal's d and 0.7 for a metal's p."}, "notes": ["Our DFT code projects the states on free atoms' orbitals, made orthogonal by Löwdin's method, and our own script averages over energy, so counts and shares are approximate.", "A shell's centre is the mean energy of the middle 80% of its filled states, over all its element's atoms, and its marks are the means around their 10% and 90% points. Its count includes its share of the bonds, so a formally empty shell has one too.", "Energies are from the Fermi level, and states are counted down to −17 eV. A shell may have gaps between its marks, so its centre is a mean and needn't be a level. Weight in a distant band can pull a mark far out, and the centre too.", "Densities of states are of both spins, and are converged to about 5%, except beside narrow peaks and in dips. Those at the Fermi level are averaged over about 0.1 eV, so beside a steep edge they take in its tail.", "The rest of the states lies in shells that aren't named, such as most elements' outer s, or in no orbital, as between the atoms. Most metals' empty p shells aren't projected on, so their neighbours' counts and shares take in part of that weight."], "values": {"filled_shells": {"Zr 4d": {"electrons_per_atom": 3.2, "centre_eV": -1.79, "lower_mark_eV": -5.0, "upper_mark_eV": -0.3}, "Ga 4s": {"electrons_per_atom": 1.0, "centre_eV": -7.42, "lower_mark_eV": -10.1, "upper_mark_eV": -3.0}, "Ga 4p": {"electrons_per_atom": 2.4, "centre_eV": -3.87, "lower_mark_eV": -8.0, "upper_mark_eV": -1.3}, "Al 3p": {"electrons_per_atom": 2.2, "centre_eV": -3.9, "lower_mark_eV": -8.5, "upper_mark_eV": -1.3}}, "states_at_the_fermi_level_per_eV_per_atom": 0.2, "mean_states_per_eV_per_atom_in_ranges_from_the_fermi_level": {"−1.5 to 0 eV": 0.56, "−0.3 to 0 eV": 0.48, "0 to 0.3 eV": 0.17, "0 to 1.5 eV": 0.48}, "shares_at_the_fermi_level_percent": {"Zr 4d": 85, "Al 3p": 5, "Ga 4p": 2, "the rest": 7}, "states_at_the_fermi_level_per_eV_per_atom_of_its_element": {"Zr 4d": 0.51, "Ga 4s": 0.004, "Ga 4p": 0.029, "Al 3p": 0.022}}, "structure": {"cell": {"a": 5.292, "c": 12.879}, "sites": [["Zr", "6c", 0, 0, 0.3761], ["Ga", "3a", 0, 0, 0], ["Al", "9d", 0.5, 0, 0.5]], "relaxed_in": "r²SCAN", "starting_structure": "a calculated one from the Alexandria database"}, "ground_state": {"method": "r²SCAN", "program": "our DFT code", "energy_above_hull_meV_per_atom": 12, "magnetic_order": "none"}, "notes_on_the_results": {"notes": ["Within 1.5 eV of the Fermi level the density of states, per eV and atom and averaged over about 0.1 eV, is highest (0.81) at +1.30 eV. Within 1.5 eV of the Fermi level it is lowest (0.13) at +0.10 eV."]}, "run_times": {"this_property": ["Our DFT code, r²SCAN single point with density of states (6 atoms, 8×8×8 k-mesh, 15×15×15 k-mesh for the density of states): 9 s on 16 vCPUs (AMD EPYC)."]}}